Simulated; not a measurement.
{"formula": "Ni3V2O8", "space_group": "Cmce", "property": "Bader charges", "method": {"name": "r²SCAN+U (U = 2.4 eV on Ni and 1 eV on V), with Bader's analysis of the density", "program": "our DFT code", "known_error": "In our tests on over 100 crystals, our DFT code's and VASP's mean charges of an element differed by 0.01 e in the median, and by about 0.3 e at most, in perchlorates, where our DFT code's match a calculation with all the electrons."}, "notes": ["Sites are numbered by element in the order of the structure's list, and are given only where an element's atoms differ by 0.05 e or more.", "A Bader charge is not an oxidation state: in a salt it's usually smaller, and in an alloy it also counts how the atoms share the space.", "Our own script averages the atoms' charges, and gives any maximum of the density on a bond between two like atoms of a non-metal or metalloid to those atoms.", "The remaining notes are on the crystal's structure and ground state.", "In our tests on oxides of divalent Mn or Ni, the gap in r²SCAN with a U was mostly too narrow, by up to 1.8 eV.", "r²SCAN+U can choose the wrong magnetic order, or give one to a crystal that really has none."], "caution": "The crystal's structure or ground state is in some doubt; see the notes after the results.", "structure": {"cell": {"a": 5.92, "b": 11.402, "c": 8.237}, "sites": [["Ni", "4a", 0, 0, 0], ["Ni", "8e", 0.25, 0.1304, 0.25], ["V", "8f", 0, 0.124, 0.6188], ["O", "8f", 0, -0.0004, 0.2459], ["O", "8f", 0, 0.2489, 0.2298], ["O", "16g", 0.2338, 0.1187, 0.4992]], "relaxed_in": "r²SCAN+U (U = 2.4 eV on Ni and 1 eV on V)", "starting_structure": "a measured one from the Crystallography Open Database"}, "values": {"mean_charges_e": {"Ni": 1.4, "V": 2.28, "O": -1.1}, "charges_of_unlike_sites_e": {"O1": -1.18, "O2": -1.08, "O3": -1.06}, "mean_basin_volumes_Å3": {"Ni": 8.5, "V": 7.4, "O": 12.3}}, "ground_state": {"method": "r²SCAN+U", "program": "our DFT code", "energy_above_hull_meV_per_atom": 0, "magnetic_order": "ferrimagnetic", "kind_of_order_is_decided_in_this_method": false}, "notes_on_the_results": {"notes": ["The remaining notes are on the crystal's structure and ground state.", "The magnetic order is undecided, since the lowest states are too close to rank with confidence.", "The gap depends on the order: in r²SCAN+U and on the same k-points, another state, with opposed spins and no net moment, has a gap that is 0.07 eV wider."]}, "run_times": {"this_property": ["Our DFT code, r²SCAN+U single point with Bader charges (26 atoms, 160 k-points, spin-polarised): 1.8 min on 16 vCPUs (AMD EPYC)."]}}